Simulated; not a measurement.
{"formula": "CsNaPtBi2", "space_group": "Cmcm", "property": "electric field gradients and quadrupole couplings", "method": {"name": "r²SCAN+rVV10", "program": "dft", "known_error": "In our tests on 74 crystals, 83 quadrupole couplings of various elements lay typically 10% from the measured ones, and within 25% four times in five, though small ones can be far off."}, "notes": ["The gradients are for atoms at rest. Vzz is the tensor's principal value of largest size. A coupling is the size of eQVzz/h, for the isotope's tabulated quadrupole moment Q (Stone, IAEA, INDC(NDS)-0833, 2021, and for Bi arXiv:2503.19488). The gradients are calculated with harder PAW data than usual, which can change the gradients at elements other than Bi by about a tenth.", "Spin–orbit coupling is left out, which can move the gradients at and beside Pt and Bi. In our tests it moved some heavy elements' by next to nothing, and Bi's in Bi₂Se₃ by over half.", "The remaining notes are on the crystal's structure and ground state.", "Without spin–orbit coupling, the gap in r²SCAN+rVV10 of a compound of Pb, Bi or Po can be far wider than the real one, as it is in PbTe and Bi₂Te₃."], "values": {"sites": {"Cs": {"Vzz_1e21_V_per_m2": 2.55, "asymmetry": 0.33, "isotope": "133Cs", "quadrupole_coupling_size_MHz": 0.211, "highest_NQR_line_MHz": 0.045}, "Na": {"Vzz_1e21_V_per_m2": 1.1, "asymmetry": 0.3, "isotope": "23Na", "quadrupole_coupling_size_MHz": 2.75, "highest_NQR_line_MHz": 1.4}, "Pt": {"Vzz_1e21_V_per_m2": null}, "Bi": {"Vzz_1e21_V_per_m2": 52.9, "asymmetry": 0.19, "Vzz_axis": "at 69° to its shortest bond (to Pt)", "isotope": "209Bi", "quadrupole_coupling_size_MHz": 540, "highest_NQR_line_MHz": 89.7}}}, "structure": {"cell": {"a": 7.333, "b": 13.747, "c": 6.517}, "sites": [["Cs", "4c", 0, 0.3914, 0.25], ["Na", "4c", 0, 0.8225, 0.25], ["Pt", "4a", 0, 0, 0], ["Bi", "8g", 0.2029, 0.1197, 0.25]], "relaxed_in": "r²SCAN+rVV10", "starting_structure": "a calculated one, made by putting other elements into a structure from the Materials Project or the Crystallography Open Database and relaxing it with the learned potential PET-OMat"}, "ground_state": {"method": "r²SCAN+rVV10", "program": "dft", "energy_above_hull_meV_per_atom": 30, "magnetic_order": "none"}, "notes_on_the_results": {"notes": ["In 10²¹ V/m², Vzz comes out as +15.4 (asymmetry 0.22) at Pt. That isn't given as a value, since it's what is left of large parts that cancel, on which our codes have disagreed.", "By Löwdin's projections, Bi's p orbital along the axis of Vzz holds 0.97 electrons, and the two across it 1.26 each on average. These counts move charge from anions to cations, so they compare only between sites with like neighbours, and to about 0.03 electron. In our tests such counts followed large changes of a gradient, but not always those of about 10%."]}, "run_times": {"this_property": ["r²SCAN+rVV10 single point with electric field gradients (10 atoms, 120 k-points, 800 eV cutoff): 2.5 min on 4 vCPUs (Intel Xeon).", "r²SCAN+rVV10 single point (10 atoms, 120 k-points): 49 s on 4 vCPUs (Intel Xeon).", "Together these used 13 vCPU-minutes."]}}